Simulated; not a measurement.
{"formula": "GaBF4", "space_group": "I-42m", "property": "dielectric response", "method": {"name": "r²SCAN perturbation theory, at 0 K", "program": "dft", "known_error": "In our tests against measurements, in r²SCAN, electronic permittivities of main-group and closed-shell compounds were typically 4% too high (65 crystals)."}, "notes": ["The indices and the reflectance, at normal incidence, hold well below the gap and above the vibrations, and the polarisability is by Clausius and Mossotti's relation. A single permittivity is a mean over directions, and the single index and the reflectance follow from the mean electronic permittivity. The principal indices are listed lowest first, and the birefringence is their spread.", "Tensors have x along a and y in the plane of a and b, and a Born tensor is that of the atom at its site's listed position, with a row for each direction of the field.", "The listed frequencies are harmonic, at Γ and transverse, with each degenerate set given once, and a negative one is imaginary. Stability away from Γ wasn't calculated.", "The remaining notes are on the crystal's structure and ground state.", "The gap of a halide in r²SCAN is typically 25 to 35% too narrow, by our tests."], "caution": "Some of these results are doubtful; see the notes after them.", "structure": {"cell": {"a": 5.218, "c": 6.757}, "sites": [["Ga", "2a", 0, 0, 0], ["B", "2b", 0, 0, 0.5], ["F", "8i", 0.1544, 0.1544, 0.3787]], "relaxed_in": "r²SCAN", "starting_structure": "a calculated one, made by putting other elements into a structure from the Materials Project or the Crystallography Open Database and relaxing it with the learned potential PET-OMat"}, "values": {"static_permittivity": null, "electronic_permittivity": 2.29, "ionic_permittivity": null, "refractive_index": 1.51, "principal_refractive_indices": [1.505, 1.505, 1.531], "birefringence": 0.026, "reflectance_below_the_gap": 0.042, "electronic_polarisability_Å3_per_formula_unit": 6.61, "static_permittivity_tensor": null, "electronic_permittivity_tensor": [[2.27, 0, 0], [0, 2.27, 0], [0, 0, 2.34]], "born_charges_e": [{"site": "Ga", "mean": 1.76, "tensor": [[1.67, 0, 0], [0, 1.67, 0], [0, 0, 1.94]]}, {"site": "B", "mean": 2.46, "tensor": [[2.44, 0, 0], [0, 2.44, 0], [0, 0, 2.51]]}, {"site": "F", "mean": -1.06, "tensor": [[-1.03, -0.54, 0.05], [-0.54, -1.03, 0.05], [0.11, 0.11, -1.11]]}], "infrared_active_frequencies_cm-1": [-41, 59, 63, 508, 523, 1019, 1025], "permittivity_that_each_adds": null, "other_optical_frequencies_cm-1": [48, 333, 361, 763], "highest_polar_longitudinal_frequency_cm-1": 1108}, "ground_state": {"method": "r²SCAN", "program": "dft", "energy_above_hull_meV_per_atom": 29, "magnetic_order": "none"}, "notes_on_the_results": {"notes": ["The static permittivity is too unsure to count as a result. A vibration at Γ is imaginary, at 41i cm⁻¹, so in r²SCAN the crystal would distort, unless zero-point motion or heat holds it. The ions' response holds only at a minimum. Moving the atoms along the vibration at 41i cm⁻¹ would lower the space group to Cm or C2, or further, depending on how its components are combined. From the electrons and the real vibrations alone, the static permittivity would be 13.6 in the plane of a and b and 17.9 along c, with a mean of 15.0. That leaves out a polar vibration that came out imaginary or at zero, so a real crystal's value may be far higher for a field along that vibration's dipole.", "The lowest optical vibration's kinetic energy is 99% F, and the highest one's 81% B and 19% F.", "The remaining notes are on the crystal's structure and ground state.", "Another structure of this formula, one built by analogy with a form of InBF₄, in space group Pnma, lies 18 meV per atom below the crystal."]}, "run_times": {"this_property": ["r²SCAN DFPT Γ-point phonons, permittivity and Born charges with their ground state (6 atoms, 5×5×5 k-mesh, further k-points of its own for the field's response): 18 s on 4 vCPUs (AMD EPYC 9R45)."]}}